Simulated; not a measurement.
{"formula": "DyPtSb", "space_group": "F-43m", "property": "surface energy and band edges", "of": {"face": "(3 1 1)", "terminations": ["half a plane of Pt, with Sb at 0.49 Å beneath it as cut", "half a plane of Pt, with Dy at 0.50 Å beneath it as cut"]}, "method": {"name": "r²SCAN on a slab, with HSE06 for the band edges that are marked so", "program": "our DFT code", "known_error": "In our tests on ten faces, ionisation energies were on average 0.4 eV off in HSE06 and 0.8 in r²SCAN, and up to 1.1 and 1.7 too low (MgO), and seven faces' affinities 0.3 and 0.4 eV off on average, and up to 0.9 and 1.2; the surface energy is untested."}, "notes": ["The band edges given are the crystal's own.", "The surface stress is rough: in our test on one face of a metal, it went from 0.8 to 1.9 N/m with the mesh and the thickness.", "The cut leaves half of one plane on each side, and a face that ends in a whole plane can have very different values.", "The cut breaks 14.0 Dy–Sb (3.28 Å), 8.4 Dy–Pt (2.84 Å) and 8.4 Pt–Sb (2.84 Å) bonds per nm², for the two new faces together.", "The slab's two sides differ, so its energy and stress are their means, and any pair of numbers is in the order of the terminations.", "The band edges leave out the 4f levels of Dy, which may really lie in the gap and set the ionisation energy or the affinity.", "The slab is bare and stoichiometric. A learned potential (PET-OMat) chose its cut and starting positions, from which r²SCAN relaxed it, with its middle held. A reconstruction may have been missed.", "The remaining notes are on the crystal's structure and ground state.", "Dy is calculated as trivalent, with its 4f electrons held in the core, so their moment and levels are left out. Its PAW file is pslibrary's, regenerated with an added f projector that was set by agreement with VASP.", "The ground state's band edges weren't searched for again with spin–orbit coupling, so its gap with that may be too wide. The ground state's two gaps alone don't show whether spin–orbit coupling has inverted the bands.", "With spin–orbit coupling a gap in r²SCAN is usually too narrow, unless the bands are inverted, so it needn't be nearer the real one than the gap without.", "The ground state's values with spin–orbit coupling are our DFT code's without it, plus the changes that VASP finds in r²SCAN, since our DFT code can't add it with our PAW files that hold 4f electrons in the core."], "caution": "Some of these results are doubtful; see the notes after them.", "values": {"mean_surface_energy_J_per_m2": 1.5, "ionisation_energy_eV": [4.33, 2.87], "electron_affinity_eV": [3.89, 2.43], "ionisation_energy_hse06_eV": [4.37, 2.94], "electron_affinity_hse06_eV": [3.59, 2.17], "work_function_eV": [4.42, 2.96], "mean_tensile_surface_stress_averaged_over_directions_N_per_m": 0.6, "outer_atoms_move_out_from_slab_middle_A": [{"Pt": -0.47}, {"Pt": -0.41}]}, "structure": {"cell": {"a": 6.568}, "sites": [["Dy", "4a", 0, 0, 0], ["Pt", "4c", 0.25, 0.25, 0.25], ["Sb", "4b", 0.5, 0.5, 0.5]], "relaxed_in": "r²SCAN", "starting_structure": "a calculated one from the Materials Project", "slab": {"atoms": 66, "thickness_A": 21.8, "surface_cell": {"a": 8.04, "b": 9.29, "gamma": 73.2}}}, "ground_state": {"method": "r²SCAN", "program": "our DFT code", "energy_above_hull_meV_per_atom": 0, "magnetic_order_without_4f_moments": "none"}, "notes_on_the_results": {"notes": ["The slab has no gap, because its faces have states of their own or charge passes between them. Moments or a larger reconstruction could open a gap and lower the energy.", "HSE06 was run on a mesh that is coarse for a slab with no gap, so its band edges are less sure.", "The values leave out spin–orbit coupling, which takes the crystal's gap from 0.44 to 0.20 eV, and can move both band edges. If it inverts the bands, the real face may have states that cross the gap.", "Another cut of this face gives 1.49 J/m², as the mean of its two sides.", "Another cut of this face gives 1.43 J/m², as the mean of its two sides.", "The remaining notes are on the crystal's structure and ground state.", "Without spin–orbit coupling, a narrow gap in r²SCAN of a compound of Sb, Te, Hg or Tl can be too wide as well as too narrow."]}, "run_times": {"this_property": ["The learned potential PET-OMat, first guess at the structure, which DFT may not use (3 atoms): 8 s on 4 vCPUs (AMD EPYC).", "The learned potential PET-OMat, screening and relaxations of candidate slabs, 4 runs (at most 128 atoms): from 21 s (1 face) to 74 s (8 faces) on 16 vCPUs (AMD EPYC), summing to 2.7 min.", "Our DFT code, r²SCAN relaxation in a fixed cell, 17 runs (cell with vacuum): from 15 s (15 atoms, 25 k-points, 6 steps) to 4.2 min (66 atoms, 20 k-points, 4 steps) on 16 vCPUs (AMD EPYC), summing to 24 min.", "Our DFT code, r²SCAN single point, 22 runs: from 24 s (18 atoms, 144 k-points, cell with vacuum) to 7.3 min (66 atoms, 42 k-points, cell with vacuum) on 16 vCPUs (AMD EPYC), summing to 52 min.", "Our DFT code, r²SCAN single point, 16 runs: from 14 s (3 atoms, 441 k-points) to 91 s (3 atoms, 3,024 k-points) on 4 vCPUs (AMD EPYC), summing to 13 min.", "Our DFT code, r²SCAN single point with band energies, 4 runs (cell with vacuum): from 33 s (21 atoms, 49 k-points, bands at 28 k-points) to 6.4 min (66 atoms, 42 k-points, bands at 17 k-points) on 16 vCPUs (AMD EPYC), summing to 10 min.", "Our DFT code, r²SCAN single point with band energies, 2 runs (3 atoms, bands at 1 k-point): 5 s (6×6×6 k-mesh) and 5 s (7×7×7 k-mesh) on 4 vCPUs (AMD EPYC).", "Our DFT code, HSE06 single point, 5 runs: from 10 s (3 atoms, 6×6×6 k-mesh) to 84 min (30 atoms, 16 k-points, cell with vacuum) on 16 vCPUs (AMD EPYC), summing to 2.4 h.", "Our DFT code, HSE06 single point, 2 runs (48 atoms, 9 k-points, cell with vacuum): 56 to 73 min each on 32 vCPUs (AMD EPYC).", "Together these used 131 vCPU-hours.", "These runs were for 7 cuts of its faces together."]}}